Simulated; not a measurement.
{"formula": "Sr2Be2SnO6", "space_group": "R-3m", "property": "orbital make-up of the electronic states", "method": {"name": "r²SCAN, with Löwdin's projections of the states", "program": "our DFT code", "known_error": "In our tests on 61 crystals, our DFT code and VASP agreed within 0.05 eV on a centre and 1 point on a share nine times in ten, but another choice of orbitals often changes a share by 10 to 60% of itself, and typically moves a centre by 0.1 eV, or by 0.3 for an early metal's d and 0.7 for a metal's p."}, "notes": ["Our DFT code projects the states on free atoms' orbitals, made orthogonal by Löwdin's method, and our own script averages over energy, so counts and shares are approximate.", "A shell's centre is the mean energy of the middle 80% of its filled states, over all its element's atoms, and its marks are the means around their 10% and 90% points. Its count includes its share of the bonds, so a formally empty shell has one too.", "What a shell has below the lowest energy that is counted, as in the 2s bands of N, O and F, is left out, so its count can be short.", "Energies are from the valence-band top, and states are counted down to −12 eV, or −17 for Sn 5s. A shell may have gaps between its marks, so its centre is a mean and needn't be a level. Weight in a distant band can pull a mark far out, and the centre too.", "The shares of the highest filled and the lowest empty state are means over any states that are degenerate with them. Those within 0.3 eV can differ, since a flatter band nearby can outweigh that state.", "The empty d shell of Sr is projected on for the shares, and not for the counts.", "The d shell of Sr is wide enough to take in part of the neighbours' states, so its weight in the filled states can be too high.", "These states are calculated without spin–orbit coupling, which would split Sn 5p.", "The remaining notes are on the crystal's structure and ground state.", "The gap in r²SCAN is typically 20 to 30% too narrow, by our tests."], "caution": "Some of these results are doubtful; see the notes after them.", "structure": {"cell": {"a": 5.394, "c": 15.979}, "sites": [["Sr", "6c", 0, 0, 0.2167], ["Be", "6c", 0, 0, 0.4144], ["Sn", "3a", 0, 0, 0], ["O", "18h", 0.1637, 0.8363, 0.5851]], "relaxed_in": "r²SCAN", "starting_structure": "a calculated one from the Alexandria database"}, "values": {"filled_shells": {"Sn 5s": {"electrons_per_atom": 0.6, "centre_eV": -6.75, "lower_mark_eV": -7.1, "upper_mark_eV": -5.9}, "Sn 5p": {"electrons_per_atom": 1.0, "centre_eV": -4.16, "lower_mark_eV": -5.1, "upper_mark_eV": -2.5}, "O 2p": {"electrons_per_atom": 5.2, "centre_eV": -2.2, "lower_mark_eV": -4.7, "upper_mark_eV": -0.8}}, "shares_within_0.3_eV_of_the_valence_band_top_percent": {"O 2p": 98, "Sr 4d": 1, "the rest": 1}, "shares_within_0.3_eV_of_the_conduction_band_bottom_percent": {"Sn 5s": 29, "O 2p": 8, "the rest": 62}, "shares_of_the_highest_filled_state_percent": {"O 2p": 99, "the rest": 1}, "shares_of_the_lowest_empty_state_percent": {"Sn 5s": 29, "O 2p": 6, "the rest": 65}}, "ground_state": {"method": "r²SCAN", "program": "our DFT code", "energy_above_hull_meV_per_atom": 65, "magnetic_order": "none"}, "notes_on_the_results": {"notes": ["The rest of the states lies in shells that aren't named, such as most elements' outer s, or in no orbital, as between the atoms. At the conduction-band bottom it is so large that the named shells are a poor description. Most metals' empty p shells aren't projected on, so their neighbours' counts and shares take in part of that weight."]}, "run_times": {"this_property": ["Our DFT code, r²SCAN single point with density of states, 2 runs (11 atoms, 6×6×6 k-mesh, 13×13×13 k-mesh for the density of states): 6 to 13 s each on 16 vCPUs.", "Of these, the runs added for the analysis of the shells (methods run: r²SCAN) used 96 vCPU-seconds.", "Of these, the runs added for the analysis of the band edges (methods run: r²SCAN) used 3.5 vCPU-minutes.", "A calculation may also rest on runs that weren't added for it."]}}